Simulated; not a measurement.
{"formula": "Gd", "space_group": "P6_3/mmc", "property": "the thermal expansion, the Grüneisen parameter, and the volume and bulk modulus when warm", "method": {"name": "quasi-harmonic phonons, starting from the crystal as relaxed in r²SCAN", "program": "The DFT code; the learned potential PET-OMat", "settings": {"functional": "r2SCAN", "axes": false}, "run_in": "r²SCAN", "by_quantity": ["bulk modulus: r²SCAN, Reuss's bound at 300 K", "Grüneisen parameter: r²SCAN, quasi-harmonic to first order, at 300 K", "heat capacity: r²SCAN, quasi-harmonic to first order, at constant pressure, with the electrons' part, if any, at 300 K", "linear thermal expansion: r²SCAN, quasi-harmonic to first order, at 300 K; a mean over directions", "mean linear thermal expansion: r²SCAN, quasi-harmonic to first order; a mean over directions"], "in_general": "Phonons at a few wavevectors are calculated with the crystal pulled and pushed, after relaxing it in the chosen functional. Grüneisen's relation gives the expansion, at the volume of 0 K. Further anharmonicity and magnetic disorder are left out. For 50 simple crystals at 300 K, PBEsol and r²SCAN were typically 5–10% off measurement, and one time in ten a quarter off (Adachi, 2009; Corruccini and Gniewek, 1961; others). The DFT code gives the forces and stresses. Our own scripts take the compliance and the phonons by finite differences, and sum over the modes. Learned potentials, on structures that they relaxed, usually guide the choice of wavevectors and swelling.", "caveats": ["Learned potentials only chose its wavevectors and screened its stability.", "This first-order formula was chosen here over the full quasi-harmonic one because it matched measured expansions better, and this crystal may have been among those compared."]}, "structure": {"cell": {"a": 3.639, "c": 5.908}, "sites": [["Gd", "2c", "1/3", "2/3", 0.25]], "relaxed_in": "r²SCAN", "starting_structure": "a measured one from the Crystallography Open Database"}, "values": {"mean_linear_thermal_expansion_at_300_K_by_r²SCAN_in_10⁻⁶/K": 10.3, "mean_linear_thermal_expansion_from_300_to_1000_K_by_r²SCAN_in_10⁻⁶/K": 10.6, "mean_Grüneisen_parameter_at_300_K_by_r²SCAN": 0.95, "thermal_pressure_coefficient_at_300_K_by_r²SCAN_in_MPa/K": 1.16, "Reuss_bulk_modulus_at_300_K_by_r²SCAN_in_GPa": "36.9 (and 37.7 at 0 K without vibrations)", "heat_capacity_at_constant_pressure_at_300_K_by_r²SCAN_in_J/(K·mol_of_atoms)": 25.3, "volume_at_300_K_with_vibrations_by_r²SCAN_in_Å³_per_atom": "34.21 (and 33.88 without them)", "mean_linear_thermal_expansion_at_300_K_in_the_full_quasi-harmonic_approximation_by_r²SCAN_in_10⁻⁶/K": 10.6, "share_of_the_positive_part_of_the_expansion_at_300_K_that_modes_with_a_negative_Grüneisen_parameter_cancel_by_r²SCAN_in_%": 0}, "notes_on_the_results": {"notes": ["Thermal expansion, quasi-harmonic to first order, in the DFT code with r²SCAN. The phonons are frozen waves at 14 special wavevectors, in supercells of up to 12 atoms, with the crystal pulled and pushed by up to 0.8%. As a check, a set that samples the zone more coarsely (4 special wavevectors, in supercells of up to 8 atoms) gives a mean coefficient of 10.2 × 10⁻⁶/K and a mean Grüneisen parameter of 0.94. Both sets were chosen by the learned potential PET-OMat, which gives 13.7 × 10⁻⁶/K for the mean coefficient, on a structure that the potential relaxed and DFT didn't.", "At 300 K the mean linear coefficient is 10.3 × 10⁻⁶/K. The mean coefficient is 9.2 at 100 K, 10.1 at 200 K, 10.4 at 400 K, 10.5 at 500 K, 10.6 at 700 K, 10.7 at 1000 K and 10.9 at 1300 K, and averages 10.6 from 300 to 1000 K. The modes and the stiffness are kept as at 0 K, so a real crystal's coefficient usually rises further when hot.", "At 300 K the coefficient is the mean Grüneisen parameter, 0.95, times the heat capacity, 1.23 J/(K cm³), over three times the bulk modulus, 37.5 GPa by Reuss's bound, all at the volume that zero-point motion gives at 0 K. The first two multiply to the thermal pressure coefficient, by which the pressure rises at fixed volume: 1.16 MPa/K. The full quasi-harmonic approximation, which lets the crystal soften as it swells and here, as a simplification, takes each frequency as a straight line in the strain, gives 10.6 × 10⁻⁶/K, which is no surer.", "The lowest third of the modes, at 54 cm⁻¹ on average, have a Grüneisen parameter of 0.64, and add 2.3 × 10⁻⁶/K to the mean coefficient. For the middle third (80 cm⁻¹) those are 0.97 and 3.5, and for the highest (100 cm⁻¹) 1.25 and 4.4. In the coarser set of wavevectors the parameters differ from these by up to 0.07, and the frequencies by up to 1%. The electrons add 0.1 × 10⁻⁶/K to the mean coefficient. No mode at these wavevectors has a negative Grüneisen parameter.", "Zero-point motion changes the static crystal's volume by +0.19%, and warming to 300 K by a further +0.76%, which makes 34.21 Å³ per atom. That takes the bulk modulus from the static crystal's 37.7 GPa to 36.9. The heat capacity at 300 K is 25.1 J/(K·mol of atoms) at constant volume, and 25.3 at constant pressure. Of each, 0.5 is the electrons'.", "The calculated modes' frequencies follow, in cm⁻¹ at the volume of 0 K, with each one's Grüneisen parameter under an even pressure in brackets. At q = (0, 0, 1/6), which stands for 1.9% of the zone: 2 × 16 (0.43), 30 (0.67), 2 × 60 (0.43), 87 (1.67). At A, which stands for 0.9% of the zone: 4 × 43 (0.38), 2 × 77 (1.01). At q = (1/6, 0, 1/6), which stands for 11.1% of the zone: 33 (0.50), 36 (0.33), 57 (1.04), 70 (0.67), 78 (0.84), 88 (1.53). At q = (1/6, 0, 1/2), which stands for 5.6% of the zone: 2 × 53 (0.63), 2 × 60 (0.66), 2 × 84 (1.09). At q = (1/3, 0, 1/6), which stands for 11.1% of the zone: 54 (0.50), 55 (0.66), 83 (1.24), 83 (0.87), 92 (1.23), 104 (1.24). At q = (1/3, 0, 1/2), which stands for 5.6% of the zone: 2 × 70 (0.79), 2 × 72 (0.66), 2 × 103 (1.33). At q = (1/2, 0, 1/6), which stands for 5.6% of the zone: 62 (0.78), 62 (0.56), 86 (1.10), 86 (0.90), 104 (1.31), 105 (1.52). At L, which stands for 2.8% of the zone: 2 × 74 (0.64), 2 × 77 (0.81), 2 × 111 (1.49). At q = (1/6, 1/6, 1/6), which stands for 11.1% of the zone: 49 (0.53), 57 (0.68), 76 (1.05), 86 (0.99), 87 (1.22), 98 (1.22). At q = (1/6, 1/6, 1/2), which stands for 5.6% of the zone: 2 × 59 (0.72), 2 × 78 (0.74), 2 × 96 (1.26). At q = (1/3, 1/6, 1/6), which stands for 22.2% of the zone: 58 (0.76), 73 (0.85), 82 (1.03), 93 (1.11), 97 (1.33), 104 (1.28). At q = (1/3, 1/6, 1/2), which stands for 11.1% of the zone: 2 × 60 (0.64), 2 × 90 (0.94), 2 × 107 (1.41). At q = (1/3, 1/3, 1/6), which stands for 3.7% of the zone: 2 × 70 (0.91), 2 × 97 (1.24), 97 (0.92), 101 (1.31). At H, which stands for 1.9% of the zone: 2 × 54 (0.26), 2 × 100 (1.13), 2 × 108 (1.32). Here q is in the reciprocal axes of the conventional cell.", "In DFT the crystal is stable at the wavevectors that were calculated, near the volume that zero-point motion gives it, and hasn't been tested elsewhere. The electrons are smeared by 0.25 eV, which can hide an instability that comes from states near the Fermi level. The crystal is stable throughout the zone in the learned potential PET-OMat, on a structure that the potential relaxed and DFT didn't. Left out are defects, melting and other changes of phase, and any anharmonicity beyond the modes' shift with strain. The spins keep their order at 0 K, so what its loss does to the volume, which makes Invar and other magnets shrink, is left out too."]}, "run_times": {"this_calculation": ["The learned potential PET-OMat, relaxation, and quasi-harmonic phonons in supercells (2-atom unit cell): 16 s on 4 vCPUs (AMD EPYC).", "r²SCAN single point, 12 runs (spin-polarised): from 47 s (2 atoms, 4,332 k-points) to 3.6 min (4 atoms, 225 k-points) on 4 vCPUs, summing to 19 min.", "r²SCAN single point, 48 runs (spin-polarised): from 58 s (8 atoms, 108 k-points) to 5.3 min (12 atoms, 96 k-points) on 16 vCPUs, summing to 2.0 h.", "Together these used 33 vCPU-hours."]}}